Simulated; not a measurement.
{"formula": "CaAl2Si2O7(OH)2·H2O", "space_group": "Cmcm", "property": "elastic stiffness", "method": {"name": "r²SCAN, from the stresses under small strains with the atoms relaxed, at 0 K", "program": "dft", "known_error": "In our tests of r²SCAN on semiconductors and insulators without moments, the bulk modulus was typically 6% from the measured one (167 crystals), and the shear modulus 4%, mostly too high (57)."}, "notes": ["The remaining notes are on the crystal's structure and ground state.", "The gap in r²SCAN is typically 20 to 30% too narrow, by our tests."], "caution": "Some of these results are doubtful; see the notes after them.", "structure": {"cell": {"a": 5.823, "b": 8.824, "c": 13.136}, "sites": [["Ca", "4c", 0, 0.1656, 0.25], ["Al", "8d", 0.25, 0.25, 0], ["H", "8f", 0, 0.0348, 0.5644], ["H", "8f", 0, 0.1645, 0.6882], ["Si", "8f", 0, 0.4826, 0.6327], ["O", "4c", 0, 0.4502, 0.25], ["O", "4c", 0, 0.8962, 0.25], ["O", "8f", 0, 0.1427, 0.552], ["O", "8f", 0, 0.3602, 0.0652], ["O", "16h", 0.2293, 0.3819, 0.6153]], "relaxed_in": "r²SCAN", "starting_structure": "a measured one from the Crystallography Open Database"}, "values": {"bulk_modulus_GPa": null, "shear_modulus_GPa": null, "young_modulus_GPa": null, "poisson_ratio": null, "elastically_stable": null, "elastic_constants_GPa": null, "density_g_per_cm3": 3.09}, "measured": ["Measured: density 3.09 g/cm³ (lawsonite, specific gravity).", "Measured: density 3.1 g/cm³ (lawsonite)."], "ground_state": {"method": "r²SCAN", "program": "dft", "energy_above_hull_meV_per_atom": 0, "magnetic_order": "none"}, "notes_on_the_results": {"notes": ["A strain of about 1% moves atoms by up to 0.26 Å, too far for the stresses to be taken as linear in it, so there are no reliable elastic constants. The crystal is very soft along that motion, or unstable. Atoms of the site O2, counting that element's sites in the structure's order, move furthest, one of them roughly along a, under the strain ε₃ = −1%, ε₆ = +1.5% (x along a and y in the plane of a and b).", "A linear fit to the stresses all the same gives, in GPa, C₁₁ = 238, C₁₂ = 62.5, C₁₃ = 65.2, C₂₂ = 235, C₂₃ = 78.3, C₃₃ = 297, C₄₄ = 61.4, C₅₅ = 64.4, C₆₆ = −32.7 (atoms relaxed under strains of about 1%, x along a and y in the plane of a and b). By those the crystal would be mechanically unstable, but such a fit can't show that it is. These numbers may be far off, and don't count as results."]}, "run_times": {"this_property": ["r²SCAN relaxation in a fixed cell for the elastic constants, 6 runs (38 atoms, 64 k-points): from 18 s (6 steps) to 52 s (8 steps) on 16 vCPUs, summing to 3.7 min."]}}